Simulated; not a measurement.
{"formula": "Mg2ZrTiN4", "space_group": "P2/m", "property": "dielectric response", "method": {"name": "r²SCAN perturbation theory, at 0 K", "program": "dft", "known_error": "In our tests against measurements, in r²SCAN, electronic permittivities over 5, in transition metals' compounds, were typically 16% too high (12 crystals)."}, "notes": ["In our tests on crystals that have gaps under 1.5 eV and no Pb or Bi, the electronic permittivity was up to 40% off.", "The indices and the reflectance, at normal incidence, hold well below the gap and above the vibrations, and the polarisability is by Clausius and Mossotti's relation. A single permittivity is a mean over directions, and the single index and the reflectance follow from the mean electronic permittivity. The principal indices are listed lowest first, and the birefringence is their spread.", "Tensors have x along a and y in the plane of a and b, and a Born tensor is that of the atom at its site's listed position, with a row for each direction of the field. An element's sites are numbered in the structure's order.", "The listed frequencies are harmonic, at Γ and transverse, with each degenerate set given once, and a negative one is imaginary. Stability away from Γ wasn't calculated."], "caution": "Some of these results are doubtful; see the notes after them.", "structure": {"cell": {"a": 5.369, "b": 3.12, "c": 5.392, "beta": 109.52}, "sites": [["Mg", "1a", 0, 0, 0], ["Mg", "1f", 0, 0.5, 0.5], ["Zr", "1e", 0.5, 0.5, 0], ["Ti", "1g", 0.5, 0, 0.5], ["N", "2m", 0.2637, 0, 0.7444], ["N", "2n", 0.2678, 0.5, 0.2653]], "relaxed_in": "r²SCAN", "starting_structure": "a calculated one from the Alexandria database"}, "values": {"static_permittivity": null, "electronic_permittivity": 8.94, "ionic_permittivity": null, "refractive_index": 2.99, "principal_refractive_indices": [2.579, 3.168, 3.184], "birefringence": 0.605, "reflectance_below_the_gap": 0.249, "electronic_polarisability_Å3_per_formula_unit": 14.8, "static_permittivity_tensor": null, "electronic_permittivity_tensor": [[7.05, 0, -1.09], [0, 10.1, 0], [-1.09, 0, 9.64]], "born_charges_e": [{"site": "Mg1", "mean": 2.43, "tensor": [[3.01, 0, 0.31], [0, 1.94, 0], [0.34, 0, 2.35]]}, {"site": "Mg2", "mean": 2.15, "tensor": [[2.95, 0, 0.47], [0, 1.82, 0], [0.4, 0, 1.67]]}, {"site": "Zr", "mean": 5.39, "tensor": [[3.15, 0, -1.26], [0, 6.15, 0], [-1.0, 0, 6.87]]}, {"site": "Ti", "mean": 5.55, "tensor": [[3.64, 0, -1.15], [0, 7.29, 0], [-1.35, 0, 5.73]]}, {"site": "N1", "mean": -3.81, "tensor": [[-3.32, 0, 0.62], [0, -3.93, 0], [0.63, 0, -4.19]]}, {"site": "N2", "mean": -3.95, "tensor": [[-3.06, 0, 0.2], [0, -4.67, 0], [0.18, 0, -4.11]]}], "infrared_active_frequencies_cm-1": [-190, 62, 131, 183, 242, 252, 297, 297, 314, 364, 433, 447, 471, 501, 600], "permittivity_that_each_adds": null, "other_optical_frequencies_cm-1": [393, 399, 519, 521, 634, 700], "highest_polar_longitudinal_frequency_cm-1": 693}, "ground_state": {"method": "r²SCAN", "program": "dft", "energy_above_hull_meV_per_atom": 39, "magnetic_order": "none"}, "notes_on_the_results": {"notes": ["The least direct gap is only 0.91 eV in r²SCAN, whose gaps are usually too narrow, so the electronic permittivity and the figures that grow with it may be too large. In our tests r²SCAN's ε∞ was 7% above measurement in GaAs, but 29% in Cu₂O, whose band edge has d states.", "The static permittivity is too unsure to count as a result. A vibration at Γ is imaginary, at 190i cm⁻¹, so in r²SCAN the crystal would distort, unless zero-point motion or heat holds it. The ions' response holds only at a minimum. Moving the atoms along the vibration at 190i cm⁻¹ would lower the space group to P2. From the electrons and the real vibrations alone, the static permittivity would be 36.9 along b, and from 28.7 to 509 in the plane of a and c, with a mean of 192. That leaves out a polar vibration that came out imaginary or at zero, so a real crystal's value may be far higher for a field along that vibration's dipole.", "The lowest optical vibration's kinetic energy is 62% Ti and 34% N, and the highest one's 100% N.", "By site, the lowest vibration's kinetic energy is 62% Ti and 33% N2.", "The structure's symmetry forbids piezoelectricity.", "The remaining notes are on the crystal's structure and ground state.", "At its size, the gap in r²SCAN is typically 20 to 40% too narrow, by our tests, and can be under half the real one."]}, "run_times": {"this_property": ["r²SCAN DFPT Γ-point phonons, permittivity and Born charges with their ground state (8 atoms, 250 k-points, further k-points of its own for the field's response): 73 s on 16 vCPUs (Intel Xeon)."]}}